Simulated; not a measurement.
{"formula": "Cd2SiS4", "space_group": "I-42m", "property": "spin–orbit splittings at the band edges", "method": {"name": "r²SCAN with spin–orbit coupling", "program": "dft", "known_error": "In our tests on 11 semiconductors with no atom heavier than tellurium, r²SCAN's split-off energies were typically 5% under the measured ones (in Carrier and Wei, arXiv:cond-mat/0403409), while its gaps are usually too narrow, and its spin splittings have had only one test against measurement (Sakano et al., arXiv:1205.3005)."}, "notes": ["The bands, and so the gap, were made self-consistent with spin–orbit coupling, with no atom moved.", "Coordinates of k are in the reciprocal axes of the conventional cell.", "The remaining notes are on the crystal's structure and ground state.", "The gap in r²SCAN+rVV10 is typically 20 to 30% too narrow, by our tests."], "values": {"r²SCAN_gap_without_the_coupling_eV": 2.69, "r²SCAN_gap_with_the_coupling_eV": 2.69, "valence_top_at": "zone-boundary point k = (0.5, 0.5, 0)", "conduction_bottom_at": "Γ", "valence_spin_splitting_meV": 0, "valence_spin_splitting_coefficient_α_eV_Å": 0.08, "conduction_spin_splitting_meV": 0, "conduction_spin_splitting_coefficient_α_eV_Å": "under 0.05"}, "structure": {"cell": {"a": 5.929, "c": 9.642}, "sites": [["Cd", "4d", 0, 0.5, 0.25], ["Si", "2a", 0, 0, 0], ["S", "8i", 0.2235, 0.2235, 0.1046]], "relaxed_in": "r²SCAN+rVV10", "starting_structure": "a calculated one, made by putting other elements into a structure from the Materials Project or the Crystallography Open Database and relaxing it with the learned potential PET-OMat"}, "ground_state": {"method": "r²SCAN+rVV10", "program": "dft", "energy_above_hull_meV_per_atom": 7, "magnetic_order": "none"}, "notes_on_the_results": {"notes": ["Without the coupling, neither edge is a threefold level that lies clear of the other bands, so no split-off energy is given.", "Spins at the valence edge: the band's two branches lie within 1 meV of each other. Near the zone-boundary point k = (0.5, 0.5, 0) they part by 2αk, with a linear coefficient α of 0.08 eV Å along [1 1 0], under 0.05 along [1 −1 0], and next to nothing at right angles to both. The spins mix Rashba's pattern with Dresselhaus's. Their component along any one axis makes up at most 86% of their squared length, with each direction of k weighted by its splitting squared. The points that are equivalent to it, or nearly, have other axes, and over them all the share is 50%. Rashba's pattern makes up 15% of the spins' squared length, with the same weights.", "Spins at the conduction edge: the band's two branches lie within 1 meV of each other. Near Γ they have no splitting that is linear in k, or one with a coefficient under 0.05 eV Å. The fit gives about 0.006, which is too small to be resolved here."]}, "run_times": {"this_property": ["r²SCAN single point, 2 runs (7 atoms): 3 s (75 k-points) and 5 s (245 k-points) on 4 vCPUs.", "r²SCAN single point with band energies (7 atoms, 75 k-points, bands at 60 k-points): 3 s on one H100 GPU.", "r²SCAN single point with band energies (7 atoms, 75 k-points, bands at 14 k-points): 5 s on 4 vCPUs (AMD EPYC).", "r²SCAN+SOC single point with band energies (7 atoms, 75 k-points, with a search for the band edges over many further k-points): 24 s on 16 vCPUs (Intel Xeon).", "Together these used 7.3 vCPU-minutes and 3 s of an H100."]}}